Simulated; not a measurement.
{"formula": "AgCuIn2S4", "space_group": "I-42m", "property": "point defect", "of": {"defect": "N on S's site"}, "method": {"name": "DD-RSH-CAM supercell at one k-point, with the atoms held where r²SCAN left them after a search in PBEsol, and corrected for its size", "program": "VASP 6.6.1, with our DFT code for the band gap and the permittivities, and pydefect 0.10.1 for the correction", "known_error": "Four deep acceptors' levels were 0.4 to 1.2 eV deeper than measured."}, "notes": ["Those differ slightly, which adds to the error of any difference between the runs, and can by itself fail a check.", "The remaining notes are on the crystal's structure and ground state.", "r²SCAN puts Cu's and Ag's filled d levels too high, so such a compound's gap is typically 0.6 to 1.1 eV too narrow, and can close."], "caution": "Some of these results are doubtful; see the notes after them.", "structure": {"cell": {"a": 5.681, "c": 11.296}, "sites": [["Ag", "2a", 0, 0, 0], ["Cu", "2b", 0, 0, 0.5], ["In", "4d", 0, 0.5, 0.25], ["S", "8i", 0.2316, 0.2316, 0.3803]], "relaxed_in": "r²SCAN", "starting_structure": "a calculated one from the Alexandria database"}, "values": {"host_band_gap_eV": 1.5, "stable_charges": [0], "further_charges_may_be_stable": true, "transition_levels": []}, "ground_state": {"method": "r²SCAN", "program": "our DFT code", "energy_above_hull_meV_per_atom": 6, "magnetic_order": "none"}, "notes_on_the_results": {"notes": ["Charges from +1 to −1 were calculated, in a supercell of 48 atoms whose images lie 10.6 Å apart. There, at one mean-value k-point, away from Γ, VASP relaxed ten defect structures with PBEsol, and then, with r²SCAN, the best at each charge that the defect held. A relaxation stops, often at its first step in the second functional, once it is predicted to gain under 4 meV more in the first or 8 meV in the second, and that gain is counted. One that runs out of steps may have up to 50 meV left. The size correction (after Kumagai and Oba) uses a static permittivity of 9.9 to 11.2 by axis, from our DFT code's perturbation theory with r²SCAN. That functional gives this crystal a direct gap of only 0.31 eV, so the permittivity is a rough one, from a coarse k-mesh that avoids the points of high symmetry.", "VASP then ran DD-RSH-CAM on two of the defect's structures and on the perfect cell, with the atoms held. Those are the states that were stable in r²SCAN or might become so, and the hybrid hasn't tested any other charge. The valence-band top is the perfect cell's highest level, moved by r²SCAN's step from its k-point to the true top, and the gap of 1.5 eV is DD-RSH-CAM's by our DFT code. DD-RSH-CAM's share of exact exchange falls from 100% at short range to 12% at long range, which is the inverse of the crystal's electronic permittivity, and is half way between at 0.4 Å. In our tests DD-RSH-CAM gives Cu₂O its measured gap, but makes those of CuCl, CuBr and CuI 0.5 to 0.8 eV too wide.", "The defect is neutral at every Fermi level, with no level found in the gap. No positive state was found to be stable in the gap (but no starting structure put a second hole into the first one's distortion). No negative state was found to be stable in the gap (though the crossing (0/−1) lies only 0.20 eV inside the conduction band).", "Counting from the valence-band top, the study from r²SCAN's energies, in HSE06's gap of 1.1 eV, has (0/−1) at 0.51 eV. That puts (0/−1) 0.57 eV below HSE06's conduction-band bottom. That study's energy at a charge of 0 isn't plain r²SCAN's, whose self-interaction tends to spread a carrier. The trapped hole's energy is taken from its orbital, as calculated in the same structure without that carrier.", "At a charge of 0, with one unpaired electron and 86% of the atoms' spin on one Cu, it has 1 Cu at 1.91 Å, 2 In at 2.13 Å and 1 Ag at 2.26 Å, where S had 1 Cu at 2.30 Å, 2 In at 2.49 Å and 1 Ag at 2.55 Å.", "At a charge of −1, DD-RSH-CAM leaves a force of 0.9 eV/Å, net of any in the perfect cell, on an atom of a localised state that misses being stable by 0.20 eV, so that state might gain up to some tenths of an eV by relaxing. With self-interaction taken out, the study in r²SCAN traps a hole 0.51 eV from the valence-band top, at a charge of 0. Methods can differ by half an eV or more on such a carrier, even on one structure.", "By a count of its electrons this N is a single acceptor, with a closed shell at a charge of −1. That misses being stable by no more than this method can err, so it may well be stable. In our runs such a defect very seldom keeps an odd electron at every Fermi level, so another stable charge and its level may well have been missed. Only the nearest neighbours are listed, so longer bonds may be left out."]}, "run_times": {"this_property": ["Our DFT code, r²SCAN DFPT permittivity and Born charges with their ground state (8 atoms, 200 k-points, 10×10×10 k-mesh for the density and further k-points of its own for the field's response): 76 s on 16 vCPUs (AMD EPYC).", "Our DFT code, RPA@r²SCAN dielectric matrix at one q-point with its ground state (8 atoms, 4 k-points, 760 empty bands, 150 eV screening cutoff): 14 s on 16 vCPUs (AMD EPYC).", "Our DFT code, DD-RSH-CAM single point (8 atoms, 75 k-points): 53 s on 16 vCPUs (AMD EPYC).", "Our DFT code, r²SCAN single point (8 atoms, 75 k-points): 7 s on 4 vCPUs (AMD EPYC).", "Our DFT code, HSE06 single point (8 atoms, 75 k-points): 29 s on 16 vCPUs (AMD EPYC).", "Our DFT code, r²SCAN single point with band energies (8 atoms, 5×5×5 k-mesh, bands at 4 k-points): 8 s on 4 vCPUs (AMD EPYC).", "Our DFT code, r²SCAN DFPT permittivity and Born charges with their ground state (8 atoms, 75 k-points): 9.4 min on 4 vCPUs (AMD EPYC).", "Our DFT code, r²SCAN DFPT Γ-point phonons with their ground state (8 atoms, 75 k-points): 7.6 min on 16 vCPUs (AMD EPYC).", "pydefect, finite-size charge corrections, 13 runs: 2 to 3 s each on 4 vCPUs, summing to 36 s.", "Its runs, timed or not, include those on the perfect crystal, and the semilocal search for the defect's structures."]}}